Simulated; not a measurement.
{"formula": "GaAlP2", "space_group": "R3m", "property": "point defect", "of": {"defect": "Al on Ga's site"}, "method": {"name": "HSE06 supercell at one k-point, with the atoms held where r²SCAN left them after a search in PBEsol, and corrected for its size", "program": "VASP 6.6.1, with our DFT code for the band gap and the permittivities, and pydefect 0.10.1 for the correction", "known_error": "This sort of defect wasn't checked systematically, but donors' levels deeper than 0.1 eV were 0.3 eV from measured ones on average, and anion vacancies' 0.5 eV."}, "notes": ["Charges from +2 to −2 were calculated, in a supercell of 48 atoms whose images lie 10.2 Å apart. There, at one mean-value k-point, away from Γ, VASP relaxed twelve defect structures with PBEsol, and then, with r²SCAN, the best at each charge that the defect held. A relaxation stops, often at its first step in the second functional, once it is predicted to gain under 4 meV more in the first or 8 meV in the second, and that gain is counted. One that runs out of steps may have up to 50 meV left. The size correction (after Kumagai and Oba) uses a static permittivity of 10.4 to 10.5 by axis.", "VASP then ran HSE06 on one of the defect's structures and on the perfect cell, with the atoms held. Those are the states that were stable in r²SCAN or might become so, and the hybrid hasn't tested any other charge. The valence-band top is the perfect cell's highest level, moved by r²SCAN's step from its k-point to the true top, and the gap of 2.3 eV is HSE06's by our DFT code.", "An electron that might trap itself beside it wasn't sought. Only the nearest neighbours are listed, so longer bonds may be left out.", "The remaining notes are on the crystal's structure and ground state.", "The gap in r²SCAN is typically 20 to 30% too narrow, by our tests."], "values": {"host_band_gap_eV": 2.26, "stable_charges": [0], "transition_levels": []}, "structure": {"cell": {"a": 3.866, "c": 18.936}, "sites": [["Ga", "3a", 0, 0, 0], ["Al", "3a", 0, 0, 0.4997], ["P", "3a", 0, 0, 0.125], ["P", "3a", 0, 0, 0.6249]], "relaxed_in": "r²SCAN", "starting_structure": "a guess, made by putting other elements into another crystal's structure, and relaxing or resizing it with learned potentials"}, "ground_state": {"method": "r²SCAN", "program": "our DFT code", "energy_above_hull_meV_per_atom": 3, "magnetic_order": "none"}, "notes_on_the_results": {"notes": ["The defect is neutral at every Fermi level, with no level found in the gap. No positive state was found to be stable in the gap. No negative state was found to be stable in the gap.", "Counting from the valence-band top, the study from r²SCAN's energies, in the same gap, has no level in the gap.", "At a charge of 0, it has 4 P at 2.36 Å, where Ga had 4 P at 2.37 Å."]}, "run_times": {"this_property": ["Our DFT code, r²SCAN single point (4 atoms, 108 k-points): 4 s on 4 vCPUs (AMD EPYC).", "Our DFT code, HSE06 single point with band energies (4 atoms, 108 k-points, bands at 1 k-point): 13 s on 16 vCPUs (AMD EPYC).", "Our DFT code, r²SCAN single point with band energies (4 atoms, 256 k-points, bands at 4 k-points): 3 s on 4 vCPUs (AMD EPYC).", "Our DFT code, r²SCAN DFPT Γ-point phonons, permittivity and Born charges with their ground state (4 atoms, 196 k-points, further k-points of its own for the field's response): 23 s on 4 vCPUs (AMD EPYC).", "pydefect, finite-size charge corrections, 11 runs: 1 to 2 s each on 4 vCPUs (AMD EPYC), summing to 21 s.", "Its runs, timed or not, include those on the perfect crystal, and the semilocal search for the defect's structures."]}}